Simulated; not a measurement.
{"material": "amorphous SiO₂/largely crystalline HfO₂ with an oxide layer of 50% Ge and 50% Tl", "family": "dipole layers between amorphous silica and largely crystalline hafnia", "design": {"dopant": "Tl", "codopant": "Ge", "share": 50}, "added_cations_1e14_per_cm2": {"Ge": 3.63, "Tl": 3.63}, "method": "Learned potentials made this structure. NEP89 quenched the two films, and PET-MAD relaxed them, and then, with every mass set to 25 u, melted the middle of the stack at 5000 K, held it at 3200 K for 4.5 ps, cooled it to 1400 K in 9 ps and then to 100 K, and relaxed it. r²SCAN at 500 eV (PAW, Γ point, dipole correction) then relaxed it for up to 12 steps, towards 0.12 eV/Å. Atoms tagged 0 stayed where the potentials put them, and those tagged 2 moved as one body. The undoped stacks' and crystalline oxides' values were calculated beforehand in the DFT code, with the same PAW files. A threshold shift is the vacuum step of a blank, which is the same stack with a layer of HfO₂, less this stack's.", "check_against_measurements": "This method missed its check: for six elements, differences between mean shifts were 0.32 V off, where 0.25 was allowed and predicting no change gives 0.44. That supports a large change's direction, and not its size. The other quantities are unchecked. No measured shift was compared for Ge. No measured shift was compared for Tl.", "limits": "There is no silicon channel, gate metal or fixed charge, and the layer was put at the interface by hand. The potentials have no explicit long-range electrostatics. PET-MAD's energies favour large dipoles more than r²SCAN's do, so it probably exaggerates differences between layers. The slab's free faces can set its gap. The melt's height is fixed by an assumed volume for each oxide, which the added thickness mostly repeats.", "note": "This is one small glass. Its step scatters from glass to glass by 0.6 to 1.2 V, depending on the layer, so only the mean of many is a prediction. A state's shares are as the DFT code divides it among the atoms, and another division would give other shares.", "zero_of_the_shifts": "The blank only adds HfO₂ to HfO₂, which should shift nothing, yet its vacuum step lies 0.26 ± 0.05 V from that of the stack with no layer, for an unknown cause. So the zero of these shifts is unsure by about that much, and those from the blank were mostly more negative than the measured ones.", "threshold_shift_of_all_cells_V": {"mean": -0.809, "standard_error": 0.084, "cells": 128, "mean_from_the_stack_with_no_layer": -0.544}, "r2SCAN": {"vacuum_step_hafnia_less_silica_eV": -0.909, "slab_gap_eV": 3.771, "highest_filled_state_shares": {"Si": 0.01, "O": 0.56, "Hf": 0.02, "Ge": 0.01, "Tl": 0.41}, "lowest_empty_state_shares": {"Si": 0.02, "O": 0.41, "Hf": 0.14, "Ge": 0.05, "Tl": 0.38}, "threshold_shift_V": -0.875, "largest_force_left_eV_per_angstrom": 0.094, "dopants": {"Ge": {"effective_coordination_number": 4.18, "oxygen_bond_angstrom": 1.772, "share_of_its_oxygens_on_Si": 0.38, "share_of_its_oxygens_on_Hf": 0.56}, "Tl": {"effective_coordination_number": 3.34, "oxygen_bond_angstrom": 2.648, "share_of_its_oxygens_on_Si": 0.57, "share_of_its_oxygens_on_Hf": 0.43}}, "Si_O_Si_bridges": 42, "oxygens_on_one_Si": 12, "O_O_bonds": 0}, "structure_from_the_learned_potentials": {"cell_angstrom": [10.5, 10.5, 29.0], "elements": "Si Si Si O O Si O Si O O O O O Si O Si O Si O O O Si O O Si O O O O O Si Si Si O Si Si O Si O O O O Si O Si O O O O O Si Si O O O Si Si O O O Si O O Si O O O O O O O O O O Hf O Hf Hf Hf O O Hf O O O O O O Hf Hf O Hf Hf O O Hf Hf O O Hf Hf Hf O O O Hf O Hf O Hf Hf O O O O O Hf O O Hf O O O O O O O O O O Hf O O O O O Hf O O Hf O O O Hf Ge Tl O Ge O O O O Ge Tl O Tl O O O Ge O Tl", "tags": "011111111000010101011101111100100011001111100111110000000001000010010111211122221121122112212122121221212111221211121122111121211211222121222221111111111111111111", "positions_angstrom": [[6.223, 4.49, 6.458], [5.772, 4.44, 9.419], [8.195, 2.782, 10.197], [3.645, 1.888, 12.716], [10.186, 8.973, 11.621], [2.694, 5.26, 9.672], [1.313, 4.536, 9.236], [1.24, 9.285, 12.026], [9.584, 6.434, 12.445], [4.187, 0.811, 5.807], [7.568, 8.087, 5.909], [6.368, 3.982, 7.986], [7.666, 4.291, 5.71], [5.243, 8.451, 12.516], [9.73, 7.758, 7.39], [3.53, 0.543, 11.798], [4.166, 2.169, 8.001], [7.493, 0.958, 12.12], [9.373, 4.705, 7.644], [2.732, 5.09, 14.014], [4.265, 9.756, 12.486], [2.763, 1.462, 16.992], [4.89, 8.663, 6.262], [1.428, 8.994, 13.632], [9.599, 7.441, 11.221], [6.227, 5.874, 9.983], [8.146, 7.528, 10.502], [7.19, 0.079, 10.766], [3.679, 10.112, 8.101], [10.27, 10.38, 7.118], [7.532, 0.223, 9.173], [9.988, 9.17, 8.131], [6.169, 7.696, 6.718], [6.127, 0.39, 8.282], [6.654, 7.426, 9.905], [5.004, 2.734, 13.055], [9.416, 6.224, 5.36], [9.2, 7.764, 5.855], [9.463, 3.746, 9.961], [4.129, 4.528, 9.35], [2.581, 6.768, 9.006], [0.136, 6.971, 10.035], [1.494, 7.791, 9.659], [8.571, 9.499, 8.808], [10.389, 3.931, 8.657], [5.74, 8.245, 10.971], [8.284, 1.66, 9.022], [6.687, 3.406, 10.323], [2.135, 8.316, 11.064], [6.357, 8.69, 13.709], [9.216, 4.729, 6.014], [3.746, 9.859, 6.48], [6.428, 7.874, 8.341], [5.076, 3.48, 5.852], [2.205, 9.547, 5.94], [0.645, 10.102, 5.784], [0.906, 2.618, 6.115], [0.977, 9.071, 8.752], [0.717, 1.18, 5.312], [4.931, 4.21, 12.332], [3.995, 2.358, 6.381], [5.842, 6.102, 6.419], [2.51, 2.918, 5.989], [4.596, 0.791, 8.764], [4.216, 0.85, 10.336], [0.59, 2.769, 7.735], [10.373, 3.712, 5.438], [1.915, 0.245, 11.75], [10.183, 8.895, 5.089], [4.516, 7.038, 12.927], [6.131, 1.715, 12.505], [7.132, 0.541, 15.744], [9.715, 4.608, 22.089], [4.457, 0.655, 20.277], [8.891, 7.059, 16.172], [6.108, 5.75, 18.34], [0.966, 0.473, 22.382], [6.215, 8.381, 23.479], [2.711, 3.134, 23.481], [6.215, 9.855, 22.089], [4.542, 3.2, 19.991], [5.685, 1.874, 16.176], [6.214, 1.882, 21.896], [1.109, 0.658, 20.093], [4.395, 8.428, 20.368], [4.463, 1.838, 23.854], [0.964, 1.843, 23.854], [3.598, 8.113, 18.051], [6.335, 2.05, 19.782], [9.714, 3.136, 23.481], [2.716, 9.858, 22.095], [9.862, 7.587, 19.829], [6.211, 3.133, 23.48], [9.334, 0.859, 17.648], [0.965, 7.091, 23.854], [9.718, 8.385, 23.483], [4.586, 9.681, 18.827], [2.715, 1.885, 21.896], [1.196, 1.392, 16.773], [4.464, 0.471, 22.38], [4.462, 5.719, 22.374], [7.766, 10.222, 18.035], [6.218, 7.131, 21.892], [4.378, 5.875, 20.175], [7.96, 1.838, 23.852], [0.501, 10.352, 18.249], [7.662, 3.46, 19.519], [2.727, 1.867, 19.842], [7.965, 7.088, 23.848], [0.964, 5.724, 22.378], [6.046, 7.115, 19.838], [0.96, 4.285, 23.907], [5.402, 3.003, 14.586], [9.312, 6.79, 18.075], [2.546, 5.492, 18.291], [4.463, 4.279, 23.902], [8.088, 4.972, 18.354], [0.845, 6.036, 20.145], [9.72, 1.887, 21.897], [2.715, 8.383, 23.481], [0.577, 9.248, 16.495], [9.3, 9.283, 19.018], [5.865, 3.308, 17.527], [7.605, 0.552, 20.053], [7.963, 4.28, 23.903], [7.994, 6.286, 20.15], [9.717, 9.858, 22.094], [6.432, 8.735, 18.778], [8.026, 5.342, 16.299], [6.214, 4.605, 22.089], [2.772, 7.274, 19.655], [5.903, 0.746, 18.067], [4.466, 7.086, 23.848], [2.713, 7.134, 21.894], [9.725, 7.137, 21.895], [9.108, 8.567, 14.477], [7.963, 5.72, 22.376], [1.152, 8.482, 19.39], [2.711, 4.607, 22.092], [7.964, 0.469, 22.381], [4.467, 9.528, 23.906], [7.963, 9.53, 23.906], [0.967, 9.533, 23.911], [4.456, 4.444, 18.518], [7.593, 9.612, 14.682], [7.582, 5.268, 13.146], [3.882, 1.087, 15.916], [3.718, 5.472, 12.684], [0.237, 6.846, 15.355], [7.651, 8.717, 16.391], [10.111, 4.311, 18.066], [3.168, 2.825, 17.808], [0.353, 8.564, 14.922], [0.569, 4.396, 12.944], [2.867, 0.329, 18.224], [3.0, 6.884, 15.706], [2.636, 5.435, 11.289], [1.527, 3.415, 19.948], [8.516, 2.14, 11.652], [1.042, 4.683, 18.939], [8.146, 0.179, 13.337], [9.756, 2.609, 15.975]]}, "structure_after_r2SCAN": {"cell_angstrom": [10.5, 10.5, 29.0], "elements": "Si Si Si O O Si O Si O O O O O Si O Si O Si O O O Si O O Si O O O O O Si Si Si O Si Si O Si O O O O Si O Si O O O O O Si Si O O O Si Si O O O Si O O Si O O O O O O O O O O Hf O Hf Hf Hf O O Hf O O O O O O Hf Hf O Hf Hf O O Hf Hf O O Hf Hf Hf O O O Hf O Hf O Hf Hf O O O O O Hf O O Hf O O O O O O O O O O Hf O O O O O Hf O O Hf O O O Hf Ge Tl O Ge O O O O Ge Tl O Tl O O O Ge O Tl", "tags": "011111111000010101011101111100100011001111100111110000000001000010010111211122221121122112212122121221212111221211121122111121211211222121222221111111111111111111", "positions_angstrom": [[6.223, 4.49, 6.458], [5.74, 4.431, 9.415], [8.186, 2.775, 10.22], [3.464, 1.875, 12.588], [10.048, 8.936, 11.594], [2.653, 5.237, 9.702], [1.293, 4.568, 9.171], [1.081, 9.204, 12.069], [9.595, 6.348, 12.352], [4.187, 0.811, 5.807], [7.568, 8.087, 5.909], [6.368, 3.982, 7.986], [7.666, 4.291, 5.71], [5.061, 8.433, 12.317], [9.73, 7.758, 7.39], [3.352, 0.51, 11.724], [4.166, 2.169, 8.001], [7.383, 0.968, 12.135], [9.373, 4.705, 7.644], [2.713, 5.388, 14.14], [4.09, 9.733, 12.413], [1.927, 1.18, 16.721], [4.89, 8.663, 6.262], [1.152, 8.806, 13.673], [9.519, 7.396, 11.173], [6.154, 5.873, 9.981], [8.03, 7.516, 10.549], [7.157, 0.068, 10.779], [3.679, 10.112, 8.101], [10.27, 10.38, 7.118], [7.522, 0.212, 9.19], [9.988, 9.17, 8.131], [6.169, 7.696, 6.718], [6.127, 0.39, 8.282], [6.576, 7.42, 9.884], [4.82, 2.693, 12.969], [9.416, 6.224, 5.36], [9.2, 7.764, 5.855], [9.465, 3.717, 9.963], [4.095, 4.513, 9.37], [2.573, 6.767, 9.081], [0.026, 6.996, 9.937], [1.434, 7.772, 9.669], [8.571, 9.499, 8.808], [10.389, 3.931, 8.657], [5.592, 8.325, 10.79], [8.267, 1.649, 9.054], [6.681, 3.428, 10.328], [1.999, 8.238, 11.127], [6.136, 8.592, 13.518], [9.216, 4.729, 6.014], [3.746, 9.859, 6.48], [6.428, 7.874, 8.341], [5.076, 3.48, 5.852], [2.205, 9.547, 5.94], [0.645, 10.102, 5.784], [0.906, 2.618, 6.115], [0.977, 9.071, 8.752], [0.717, 1.18, 5.312], [4.774, 4.193, 12.323], [3.995, 2.358, 6.381], [5.842, 6.102, 6.419], [2.51, 2.918, 5.989], [4.596, 0.791, 8.764], [4.109, 0.827, 10.305], [0.59, 2.769, 7.735], [10.373, 3.712, 5.438], [1.743, 0.167, 11.779], [10.183, 8.895, 5.089], [4.388, 7.001, 12.634], [6.002, 1.742, 12.426], [6.405, 0.266, 15.598], [8.84, 4.28, 21.85], [3.588, 0.343, 20.045], [8.369, 6.848, 16.024], [5.244, 5.457, 18.075], [0.091, 0.144, 22.144], [5.34, 8.053, 23.24], [1.836, 2.806, 23.243], [5.34, 9.527, 21.851], [3.668, 2.902, 19.76], [4.913, 1.56, 16.008], [5.34, 1.554, 21.658], [0.273, 0.357, 19.848], [3.543, 8.108, 20.116], [3.588, 1.51, 23.616], [0.09, 1.515, 23.616], [2.737, 7.815, 17.8], [5.477, 1.8, 19.543], [8.84, 2.808, 23.243], [1.841, 9.53, 21.857], [9.059, 7.319, 19.657], [5.337, 2.805, 23.242], [8.546, 0.557, 17.431], [0.09, 6.763, 23.616], [8.843, 8.057, 23.245], [3.745, 9.386, 18.609], [1.84, 1.557, 21.657], [0.374, 1.034, 16.441], [3.59, 0.143, 22.142], [3.588, 5.391, 22.136], [6.967, 9.951, 17.869], [5.343, 6.803, 21.654], [3.53, 5.563, 19.933], [7.086, 1.51, 23.614], [-0.308, 10.044, 18.036], [6.798, 3.218, 19.284], [1.875, 1.575, 19.604], [7.091, 6.76, 23.609], [0.089, 5.396, 22.14], [5.189, 6.811, 19.582], [0.086, 3.957, 23.669], [5.02, 2.85, 14.541], [8.636, 6.469, 17.923], [1.685, 5.175, 18.089], [3.588, 3.951, 23.664], [7.271, 4.74, 18.122], [-0.006, 5.72, 19.928], [8.846, 1.559, 21.659], [1.841, 8.055, 23.243], [-0.088, 8.804, 16.41], [8.478, 8.986, 18.817], [4.998, 2.963, 17.381], [6.747, 0.276, 19.832], [7.088, 3.952, 23.665], [7.13, 6.012, 19.885], [8.842, 9.529, 21.856], [5.574, 8.419, 18.48], [7.308, 5.25, 16.078], [5.339, 4.277, 21.851], [1.912, 6.951, 19.408], [5.068, 0.44, 17.86], [3.591, 6.758, 23.609], [1.839, 6.806, 21.656], [8.85, 6.809, 21.657], [8.698, 8.376, 14.312], [7.089, 5.392, 22.138], [0.334, 8.202, 19.251], [1.837, 4.279, 21.854], [7.09, 0.141, 22.143], [3.592, 9.2, 23.668], [7.088, 9.201, 23.668], [0.092, 9.205, 23.673], [3.582, 4.156, 18.286], [7.238, 9.487, 14.585], [7.503, 5.202, 12.947], [3.086, 0.879, 15.649], [3.564, 5.457, 12.669], [-0.293, 6.492, 15.149], [7.161, 8.506, 16.205], [9.253, 3.982, 17.841], [2.269, 2.542, 17.568], [-0.082, 8.217, 14.777], [0.447, 4.544, 13.584], [2.047, 0.05, 17.955], [3.454, 7.46, 15.368], [2.471, 5.297, 11.312], [0.656, 3.104, 19.731], [8.445, 2.13, 11.691], [0.182, 4.372, 18.713], [7.925, 0.194, 13.419], [8.916, 2.294, 15.719]]}, "run_times": ["melt and quench of 2 cells with the learned potential PET-MAD, 64 runs (162 atoms): 2,270 to 5,699 s each on 4 vCPUs (AMD EPYC, Intel Xeon).", "r²SCAN relaxation, 128 runs (162 atoms): 89 to 699 s each on 16 vCPUs (AMD EPYC, Intel Xeon).", "HSE06 single point, 4 runs (162 atoms): 408 to 1,136 s each on 16 vCPUs (AMD EPYC, Intel Xeon)."]}